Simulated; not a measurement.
{"formula": "BaW2O6", "space_group": "C2/m", "property": "band gap", "method": {"name": "HSE06, without phonons or spin–orbit coupling", "program": "dft", "known_error": "In our one test on a magnet of a 4d or 5d metal HSE06's gap was about 2 eV wider than the measured one, and in 44 magnetic insulators of 3d metals it missed by 0.7 eV on average."}, "notes": ["The least direct gap is taken within one spin.", "HSE06's band edges were sought on its k-mesh, at points where the ground state's bands lie at or near their edges, and where its own levels pointed to a narrower gap. So a place that symmetry doesn't fix is usually taken from those bands, and is only rough.", "Spin–orbit coupling, which is left out, may change this gap.", "An atomic sphere holds only a third to three quarters of a 4d or 5d ion's spin.", "Coordinates of k are in the reciprocal axes of the conventional cell.", "The remaining notes are on the crystal's structure and ground state.", "The gap in r²SCAN+U may be too narrow, but a U on Mo or W can also open a gap in a crystal that is really a metal.", "The magnetic orders were compared without spin–orbit coupling, which is strong on W, and can change which is lowest.", "r²SCAN+U can choose the wrong magnetic order, or give one to a crystal that really has none.", "A U can give moments to a compound with one d electron that really has none, as it does the metal SrVO₃, and VO₂, whose ions really pair."], "caution": "Some of these results are doubtful; see the notes after them.", "structure": {"cell": {"a": 5.133, "b": 9.692, "c": 5.674, "beta": 92.82}, "sites": [["Ba", "2a", 0, 0, 0], ["W", "4h", 0, 0.3424, 0.5], ["O", "4i", 0.3946, 0, 0.6968], ["O", "8j", 0.1925, 0.1902, 0.312]], "relaxed_in": "r²SCAN+U (U = 3 eV on W)", "starting_structure": "a calculated one from the Alexandria database"}, "values": {"band_gap_eV": 1.8, "gap_type": "indirect", "valence_top_at": "zone-boundary point k = (0, 0, 0.5)", "conduction_bottom_at": "near k = (0.4, 0.05, 0.16)", "least_direct_gap_eV": 1.92, "least_direct_gap_at": "near k = (0.4, 0.05, 0.16)", "band_gap_with_spin_orbit_eV": null, "sizes_of_the_largest_moments_within_atomic_spheres_μB": {"W": 0.44}}, "ground_state": {"method": "r²SCAN+U", "program": "dft", "energy_above_hull_meV_per_atom": 68, "band_gap_eV": 1.85, "band_gap_with_spin_orbit_eV": 1.84, "magnetic_order": "ferromagnetic", "kind_of_order_is_decided_in_this_method": false}, "notes_on_the_results": {"notes": ["Both edges belong to the majority spin.", "HSE06 can hold up moments and open a false gap in a compound of a 4d or 5d metal that is really a metal, as many ruthenates and molybdates are.", "HSE06 with spin–orbit coupling isn't set up here for magnets. The change that the coupling makes in r²SCAN+U would leave a gap of 1.79 eV, but what it does to this partly filled shell there needn't hold in HSE06.", "The remaining notes are on the crystal's structure and ground state.", "Two compounds that might be among its lowest competing phases, W₈O₂₁ (from the Materials Project, space group Pbam, with 116 atoms in its primitive cell) and W₂₅O₇₃ (from the Materials Project, space group P2/c, with 196 atoms in its primitive cell), went uncalculated, so the energy above the hull may be too low.", "The magnetic order is undecided, since the lowest states are too close to rank with confidence.", "The gap depends on the order: in r²SCAN+U and on the same k-points, another state, with opposed spins and no net moment, has a gap that is 0.10 eV wider.", "A U works against bonds between atoms of Mo or W, and favours moments in their place: in our tests with r²SCAN, it removed the pairs of MoO₂'s measured structure, and took the real La₂Mo₂O₇ from 9 to 67 meV per atom above the hull. Here such atoms have moments and lie near enough to bond, so those moments, the structure and any gap may be false, and the crystal may seem more stable than it is."]}, "run_times": {"this_property": ["HSE06 single point with band energies, 2 runs (9 atoms, 4×4×4 k-mesh, bands at 7 k-points, spin-polarised): 1.8 to 6.8 min each on 16 vCPUs (Intel Xeon).", "PBEsol+U single point, 2 runs (9 atoms, 3×3×3 k-mesh, spin-polarised): 3 s each on 4 vCPUs (AMD EPYC).", "PBEsol+U search for the lowest filling of the orbitals (9 atoms, 3×3×3 k-mesh, spin-polarised, light settings): 18 s on 4 vCPUs (AMD EPYC).", "Together these used 2.3 vCPU-hours."]}}